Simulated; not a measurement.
{"formula": "TlPbPuBr6", "space_group": "P-31c", "property": "relaxed structure and formation energy", "method": {"name": "r²SCAN+U (U = 1 eV on Pu)", "program": "dft", "known_error": "On 18 oxides and halides of Np and Pu in our tests, each left out of the fit of its elements' energies, it missed measured formation enthalpies by 0.04 eV per atom on average, but, partly against estimated enthalpies, it put some halides 0.05 to 0.27 too low."}, "notes": ["A learned potential took the relaxation's first steps, and DFT finished it. No distortion of lower symmetry was looked for, except any that an order of spins or orbitals brings, so the crystal may be unstable against one.", "The values with spin–orbit coupling rest on a further run, with no atom moved and the spins started along c. All the others leave it out. Without spin–orbit coupling, the formation energy of a compound of Pb or Bi is probably too low.", "The hull is built from a list of measured and predicted phases of these elements, in the same method. Most of those were relaxed by a learned potential and then loosely by DFT, which in a few left the potential's cell as it was.", "The energies of the metals with a U, and of O₂, F₂ and Cl₂, each have a shift that is fitted to measured formation enthalpies.", "The density takes Pu's mass number as 244.", "The formation energy is relative to hcp Tl, fcc Pb, Pu's fitted energy and solid Br₂.", "Our list of phases has no other structure of this formula, so none was compared.", "The moments on plutonium are the spins alone, without the orbital moment, which opposes the spin and is usually as large or larger. The real moments on plutonium, and their order, may be quite different, or they may vanish. With five 5f electrons plutonium's real moment is about 1 μB at most, and with six it is zero, so a larger spin here doesn't mean a larger real moment.", "Plutonium has no stable isotope, so this crystal is radioactive.", "The formation energy isn't corrected for spin–orbit coupling.", "In our tests on NpO₂ and PuO₂, the gap in r²SCAN+U was 0.9 to 1.4 eV too narrow (against the measured gaps in McCleskey et al., J. Appl. Phys. 113, 013515, 2013).", "With spin–orbit coupling a gap in r²SCAN+U is usually too narrow, so it needn't be nearer the real one than the gap without.", "r²SCAN+U can choose the wrong magnetic order, or give one to a crystal that really has none."], "caution": "Some of these results are doubtful; see the notes after them.", "structure": {"cell": {"a": 7.694, "c": 13.909}, "sites": [["Tl", "2b", 0, 0, 0], ["Pb", "2c", "1/3", "2/3", 0.25], ["Pu", "2d", "2/3", "1/3", 0.25], ["Br", "12i", 0.0141, 0.3702, 0.631]], "relaxed_in": "r²SCAN+U (U = 1 eV on Pu)", "before_relaxation": {"source": "a calculated one from the Alexandria database", "space_group": "P-31c", "cell": {"a": 7.741, "c": 14.097}, "sites": [["Tl", "2b", 0, 0, 0], ["Pb", "2c", "1/3", "2/3", 0.25], ["Pu", "2d", "2/3", "1/3", 0.25], ["Br", "12i", 0.0163, 0.3704, 0.6336]]}}, "values": {"formation_energy_eV_per_atom": -1.457, "energy_above_hull_meV_per_atom": 20, "band_gap_eV": 1.95, "gap_is_direct": false, "least_direct_gap_eV": 1.98, "density_g_per_cm3": 5.29, "volume_Å3_per_atom": 39.62, "magnetic_order": "ferromagnetic", "kind_of_order_is_decided_in_this_method": false, "net_moment_μB_per_formula_unit": 5.0, "band_gap_with_spin_orbit_eV": 1.81, "dimensions_of_bonding": 3, "is_polar": false, "nearest_neighbours_Å": {"Pu–Br": 2.89, "Pb–Br": 3.03, "Tl–Br": 3.34}, "neighbours": {"Tl": "6 Br at 3.34 Å [TlBr₆ octahedron, angles 87 to 93°]", "Pb": "6 Br at 3.03 Å [PbBr₆ octahedron, angles 81 to 94°]", "Pu": "6 Br at 2.89 Å [PuBr₆ octahedron, angles 85 to 94°]", "Br": "1 Pu at 2.89 Å, 1 Pb at 3.03 Å and 1 Tl at 3.34 Å"}, "lowest_mixture_of_other_formulas": [{"formula": "Tl2PuBr5", "space_group": "Pnma", "share_of_atoms": 0.444, "formation_energy_eV_per_atom": -1.531, "structure_is_from": "Alexandria"}, {"formula": "PbBr2", "space_group": "C2/c", "share_of_atoms": 0.333, "formation_energy_eV_per_atom": -1.07, "structure_is_from": "our own calculations"}, {"formula": "PuBr3", "space_group": "C2/m", "share_of_atoms": 0.222, "formation_energy_eV_per_atom": -1.983, "structure_is_from": "the Materials Project"}], "energy_above_that_mixture_meV_per_atom": 20}, "notes_on_the_results": {"notes": ["Through its 6 Br, Tl shares corners with 6 Pb and 6 Pu. Through its 6 Br, Pb shares edges with 3 Pu, and corners with 6 Tl. Through its 6 Br, Pu shares edges with 3 Pb, and corners with 6 Tl.", "The PbBr₂ in the mixture lies 8 meV per atom below a measured form, which is in space group Pnma (COD 9009196).", "The magnetic order is undecided, since the lowest states are too close to rank with confidence. The spins lie 7.7 Å or more apart and hardly couple, so they would be paramagnetic at all but the lowest temperatures.", "The gap depends on the order: in r²SCAN+U and on the same k-points, another state, with opposed spins and no net moment, has a gap that is 0.07 eV wider.", "An order of the f orbitals shifts atoms by up to 0.02 Å, which is averaged out in the structure that is given. Before that averaging, Pu has 6 Br (2 at 2.88, 2 at 2.89 and 2 at 2.91 Å).", "Occupations of the f shells' natural orbitals, out of 1 for each spin, with U = 1 eV on Pu: Pu, majority 1.00 × 2, 0.99 × 3, 0.07 × 2 and minority 0.04 × 2, 0.03, 0.01 × 3, 0.00. These 5f orbitals are found without spin–orbit coupling, which would mix them, so the real states are combinations of them.", "The electrons with a U may settle in several states, and this is the lowest that a search found in this cell. The orbitals with a U have less symmetry than the starting structure, and the atoms were free to follow.", "The band gap is indirect, from Γ to M. Both edges of the gap belong to the majority spin. The least direct gap within one spin lies at Γ."]}, "run_times": {"relaxation_and_ground_state": ["The learned potential PET-OMat, first guess at the structure, which DFT may not use (18 atoms): 11 s on 4 vCPUs (AMD EPYC).", "r²SCAN+U single point, 10 runs (18 atoms, spin-polarised): from 58 s (8 k-points, light settings) to 5.0 min (18 k-points) on 4 vCPUs (Intel Xeon), summing to 23 min.", "r²SCAN+U single point, 8 runs (spin-polarised, light settings): from 26 s (18 atoms, 24 k-points) to 81 s (36 atoms, 8 k-points) on 16 vCPUs (Intel Xeon), summing to 6.6 min.", "r²SCAN+U search for the lowest filling of the orbitals, 3 runs (18 atoms, 4 k-points, spin-polarised, light settings): 60 s to 8.6 min each on 4 vCPUs (Intel Xeon), summing to 14 min.", "r²SCAN+U relaxation, 5 runs (18 atoms, spin-polarised): from 1.9 min (18 k-points, 2 steps) to 8.7 min (60 k-points, 2 steps) on 16 vCPUs (Intel Xeon), summing to 28 min.", "r²SCAN+U single point with band energies, 3 runs (18 atoms, spin-polarised): from 38 s (8 k-points, bands at 11 k-points) to 3.8 min (60 k-points, bands at 66 k-points) on 16 vCPUs (Intel Xeon), summing to 7.3 min.", "r²SCAN+U+SOC single point with band energies (18 atoms, 8 k-points, bands at 11 k-points): 5.8 min on 16 vCPUs (Intel Xeon).", "r²SCAN+U+SOC single point with band energies (18 atoms, 8 k-points, with a search for the band edges over many further k-points): 33 min on 32 vCPUs (Intel Xeon).", "Together these used 32 vCPU-hours."]}}